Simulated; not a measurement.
{"formula": "Na2TlMoF6", "space_group": "P2_1/c", "property": "refractive index and optical absorption", "method": {"name": "r²SCAN+U by independent particles, moved to HSE06's gap, without excitons, local fields, phonons or spin–orbit coupling", "program": "dft", "known_error": "We have no test on magnets, and in our tests on 54 other crystals with direct gaps over 1.2 eV, it missed the refractive index measured below the gap by 3% on average."}, "notes": ["In a magnet one shift for all transitions is crude, and those within an ion's own shell, which colour many such crystals, are missing. With Tl, spin–orbit coupling could lower the edge by anything from almost nothing to about 1.2 eV, and no value from this spectrum is corrected for that. If p, d or f levels of Tl form a band edge, spin–orbit coupling mixes them, which can brighten a weak or forbidden transition, though not one that parity forbids, and can shrink the spread between polarisations.", "Spin–orbit coupling, which is left out, may change the gap and this spectrum.", "The onsets share the error of HSE06's gap. In our one test on a magnet of a 4d or 5d metal HSE06's gap was about 2 eV wider than the measured one, and in 44 magnetic insulators of 3d metals it missed by 0.7 eV on average.", "Coordinates of k are in the reciprocal axes of the conventional cell.", "The remaining notes are on the crystal's structure and ground state.", "The gap in r²SCAN+U may be too narrow, but a U on Mo or W can also open a gap in a crystal that is really a metal.", "r²SCAN+U can choose the wrong magnetic order, or give one to a crystal that really has none."], "caution": "The crystal's structure or ground state is in some doubt; see the notes after the results.", "structure": {"cell": {"a": 5.892, "b": 6.289, "c": 10.266, "beta": 124.8}, "sites": [["Na", "4e", 0.2147, 0.0068, 0.7135], ["Tl", "2a", 0, 0, 0], ["Mo", "2d", 0.5, 0, 0.5], ["F", "4e", 0.1802, 0.1373, 0.4946], ["F", "4e", 0.1964, 0.7878, 0.3392], ["F", "4e", 0.4618, 0.1851, 0.3205]], "relaxed_in": "r²SCAN+U (U = 2.7 eV on Mo)", "starting_structure": "a calculated one from the Alexandria database"}, "values": {"refractive_index_at_long_wavelengths": 1.63, "electronic_permittivity": 2.64, "refractive_index_at_589_nm": 1.65, "refractive_index_at_589_nm_by_polarisation": {"perpendicular to the ab plane": 1.64, "along b": 1.65, "along a": 1.67}, "birefringence_at_long_wavelengths": 0.018, "birefringence_at_589_nm": 0.023, "abbe_number": 29, "onset_of_direct_absorption_at_1_per_μm_eV": 3.57, "onset_above_band_gap_eV": 0.38, "onset_of_direct_absorption_at_10_per_μm_eV": 5.47, "direct_absorption_at_589_nm_per_μm": 0, "efficiency_of_an_ideal_solar_cell_0.5_μm_thick_by_direct_absorption_percent": 1.0}, "ground_state": {"method": "r²SCAN+U", "program": "dft", "energy_above_hull_meV_per_atom": 46, "magnetic_order": "ferromagnetic", "kind_of_order_is_decided_in_this_method": false}, "notes_on_the_results": {"notes": ["Every transition is moved up by 0.01 eV, which makes the least direct gap 3.30 eV, as in HSE06. The band gap in HSE06 is 3.19 eV, and without phonons nothing is absorbed between the two.", "The transition across r²SCAN+U's least direct gap, at the zone-boundary point k = (0.5, 0, 0), is forbidden or nearly so: its Kane energy 2|p|²/m is under 0.01 eV. The first transition at that point whose mean Kane energy is 1 eV or more lies 1.80 eV higher.", "Some polarisation reaches 1 per μm at 3.50 eV, and at 4.10 eV all of them do, a spread of 0.60 eV. The first polarisation lies at 3° from a and the last nearly perpendicular to the ab plane, 87° apart.", "Up to 10 eV, the mean ε₂, smoothed by 0.1 eV, has peaks of 1.8 at 6.0 eV, 2.5 at 7.1 eV, 2.6 at 7.5 eV and 2.8 at 8.9 eV.", "Sunlight (AM1.5G) offers 1.1 mA/cm² above the band gap of 3.19 eV, of which a film 500 nm thick on a mirror, with no reflection at its front, absorbs 0.4 by direct transitions. With only the radiative loss of a perfect absorber with that gap, a film's efficiency would be 1.0%.", "The remaining notes are on the crystal's structure and ground state.", "The crystal's relaxation moved far from the starting structure.", "The magnetic order is undecided, since the lowest states are too close to rank with confidence."]}, "run_times": {"this_property": ["HSE06 single point with band energies (20 atoms, 24 k-points, bands at 4 k-points, spin-polarised): 36 s on 16 vCPUs (Intel Xeon).", "PBEsol+U single point (20 atoms, 8 k-points, spin-polarised): 15 s on 4 vCPUs (Intel Xeon).", "HSE06 single point (20 atoms, 24 k-points, spin-polarised): 51 s on 16 vCPUs (Intel Xeon).", "r²SCAN+U single point with independent-particle optics (20 atoms, 120 k-points, 60-point k-mesh for the optics, 165 bands, k·p interpolation between the k-points, spin-polarised): 52 s on 16 vCPUs (Intel Xeon).", "r²SCAN+U single point with independent-particle optics (20 atoms, 120 k-points, 1 k-point for the optics, 43 empty bands, spin-polarised): 73 s on 16 vCPUs (Intel Xeon).", "Together these used 58 vCPU-minutes."]}}